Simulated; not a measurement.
{"material": "LaNiSi2", "space_group": "Cmcm (63)", "method": "Plane-wave PAW DFT in our DFT code, on a perfect, fully ordered crystal, which may really be disordered, or stable only at another pressure or temperature. The main method, r²SCAN, relaxed it at 0 K within its space group, and searched its primitive cell for a lower electronic or magnetic state. Its Fermi surface is in r²SCAN, PBEsol, LAK (the meta-GGA of Lebeda, Aschebrock and Kümmel), HSE06 and r²SCAN with spin–orbit coupling, all from that structure and any moments, with no further search. Spin–orbit coupling is left out unless it's named. The interpolated bands were cut into sheets at a row of energies, for a thermal mean at 295 K, and Chambers's formula was summed over the electrons' semiclassical orbits on them, without magnetic breakdown. Except in any section on phonons, the scattering isn't calculated. Every state is assumed to have either the same mean free path λ or the same relaxation time, whose size then cancels from the weak-field Hall coefficient. In r²SCAN with spin–orbit coupling the sheets are the program's coarser ones, since the run with the usual ones failed. The Hall tensors for assumed scattering in r²SCAN with spin–orbit coupling, at 295 K, and any bands' parts of them, come instead from further runs, in which our own code summed the weak-field limit of Chambers's formula over the sheets' triangles, with no orbits. Those sheets were cut at the usual accuracy.", "definitions": "The Hall tensor R is that of E = (R B) × J, and is negative for electrons. Its mean is a third of its trace. The Hall density is 1/|eR|, from that mean, and counts the carriers only for a single round pocket. ρλ is the resistivity times an equal path, and its mean is that of the mean conductivity. The Hall mobility is the size of the mean R over the mean resistivity, so in an anisotropic metal it mixes directions. It's left out where the anisotropy is extreme, or puts it above the mobility for every choice of axes. The ballistic conductance is per area of the named plane. x lies along a, y in the plane of a and b, and z at right angles to both.", "tests": "Our tests, as shares of a Hall tensor's largest component (or of 0.5e-10 m³/C, if that is more), for assumed scattering: in the main method, finer meshes and sheets moved about 4,000 metals' tensors at 0 K by a median 0.3%, about one in 100 by over 10%, and the worst by 56%. Our own sum over the triangles stands in for the orbits where the usual sheets failed, where ρλ differs over tenfold between directions, or where the tensors at 0 and 295 K lie very far apart. In PBEsol, VASP with BoltzTraP2 repeated 131 cells of up to 8 atoms within a median 2.5% for equal paths and 5% for equal times, though a tenth were over about 20% off, and the worst 73%. The finer settings moved the mean transverse magnetoresistance at 100 T nm by a median 0.3% of itself and up to 20%, where it's over 0.001%. HSE06's k-mesh is twice as coarse as the others', and neither it nor the phonons' meshes were tested.", "lab_check": "Our Hall coefficients missed their lab check, which was fixed beforehand for equal paths. In 15 nonmagnetic compounds at room temperature, two of them silicides and none an aluminide, the main method's differed from the measured ones by a median 59%, with one sign wrong, and 5 of 14 elements' signs were wrong too. For equal times the compounds' differed by 57%, with no sign wrong. With the phonons' own scattering they differed by 39%, with no sign wrong, in the 14 that gave a value. Most of the measurements are of films or were read off figures, and three doubtful ones were left out. Other studies of three of our worst misses, which we looked for only afterwards, differ from those used by up to tenfold and lie nearer to ours, so these figures may overstate our errors up to twofold.", "series": ["Crystals in Cmcm with 2 La, 2 Ni and 2+2 X in the primitive cell: Hall coefficients"], "doubts": ["Some of these results are doubtful; see the notes after them."], "with_the_phonons'_scattering": "Its phonons weren't calculated, so its stability is unchecked too.", "Hall_coefficient_at_295_K_for_assumed_scattering_1e-10_m3_C": {"r²SCAN": {"equal_mean_free_paths": {"field along a": 3.69, "field along b": 0.33, "field along c": 1.94, "mean": 1.99}, "equal_relaxation_times": {"field along a": 3.12, "field along b": 0.371, "field along c": 3.16, "mean": 2.22}}, "PBEsol": {"equal_mean_free_paths": {"field along a": 3.16, "field along b": 0.081, "field along c": 2.52, "mean": 1.92}, "equal_relaxation_times": {"field along a": 2.98, "field along b": 0.056, "field along c": 3.31, "mean": 2.12}}, "LAK": {"equal_mean_free_paths": {"field along a": 3.44, "field along b": 0.482, "field along c": 1.77, "mean": 1.9}, "equal_relaxation_times": {"field along a": 3.01, "field along b": 0.479, "field along c": 3.23, "mean": 2.24}}, "HSE06": {"equal_mean_free_paths": {"field along a": 4.27, "field along b": -0.259, "field along c": 1.64, "mean": 1.88}, "equal_relaxation_times": {"field along a": 3.46, "field along b": 0.18, "field along c": 3.21, "mean": 2.28}}, "r²SCAN with spin–orbit coupling": {"equal_mean_free_paths": {"field along a": 3.62, "field along b": 0.336, "field along c": 1.97, "mean": 1.97}, "equal_relaxation_times": {"field along a": 3.16, "field along b": 0.311, "field along c": 3.2, "mean": 2.22}}}, "its_mean_for_equal_paths": {"sign": "All 5 methods with a value have it positive, though they share that assumption.", "range_across_methods_1e-10_m3_C": 0.11, "as_percent_of_their_mean_size": 5.7}, "from_that_mean": {"r²SCAN": {"sign": "as of holes", "Hall_density_1e22_per_cm3": 3.14, "Hall_density_per_atom": 0.565, "Hall_mobility_for_each_nm_of_path_cm2_V_s": 1.3}, "PBEsol": {"sign": "as of holes", "Hall_density_1e22_per_cm3": 3.25, "Hall_density_per_atom": 0.584, "Hall_mobility_for_each_nm_of_path_cm2_V_s": 1.28}, "LAK": {"sign": "as of holes", "Hall_density_1e22_per_cm3": 3.29, "Hall_density_per_atom": 0.592, "Hall_mobility_for_each_nm_of_path_cm2_V_s": 1.24}, "HSE06": {"sign": "as of holes", "Hall_density_1e22_per_cm3": 3.31, "Hall_density_per_atom": 0.596, "Hall_mobility_for_each_nm_of_path_cm2_V_s": 1.23}, "r²SCAN with spin–orbit coupling": {"sign": "as of holes", "Hall_density_1e22_per_cm3": 3.16, "Hall_density_per_atom": 0.569, "Hall_mobility_for_each_nm_of_path_cm2_V_s": 1.28}}, "by_band_in_r²SCAN_for_equal_paths": {"about": "The bands near the Fermi level, upwards in energy, but for those with next to no part. Two that a screw axis sticks together on a face of the zone count as one.", "bands": [{"percent_of_the_conductivity": 31.2, "part_of_the_mean_Hall_coefficient_1e-10_m3_C": 2.7}, {"percent_of_the_conductivity": 68.8, "part_of_the_mean_Hall_coefficient_1e-10_m3_C": -0.716}]}, "magnetoresistance": {"about": "The rise of the resistivity in a field, in % and to no finer than 0.001, for equal paths. It depends only on the field times the path. A mean is over fields and currents along x, y and z. These values have no lab check.", "transverse_mean": {"r²SCAN": {"100 T nm": 2.1, "1000 T nm": 44.0}, "PBEsol": {"100 T nm": 2.1, "1000 T nm": 46.0}, "LAK": {"100 T nm": 2.1, "1000 T nm": 43.0}, "HSE06": {"100 T nm": 2.1, "1000 T nm": 41.0}, "r²SCAN with spin–orbit coupling": {"100 T nm": 2.0, "1000 T nm": 44.0}}, "longitudinal_mean": {"r²SCAN": {"100 T nm": 0.95, "1000 T nm": 17.0}, "PBEsol": {"100 T nm": 0.94, "1000 T nm": 17.0}, "LAK": {"100 T nm": 0.93, "1000 T nm": 17.0}, "HSE06": {"100 T nm": 0.9, "1000 T nm": 16.0}, "r²SCAN with spin–orbit coupling": {"100 T nm": 0.84, "1000 T nm": 16.0}}, "in_r²SCAN_at_100_T_nm": {"field along x": {"current along x": 0.82, "current along y": 3.6, "current along z": 1.9}, "field along y": {"current along x": 1.7, "current along y": 1.3, "current along z": 1.9}, "field along z": {"current along x": 1.0, "current along y": 2.5, "current along z": 0.71}}}, "Fermi_surface": {"r²SCAN": {"rho_lambda_1e-16_ohm_m2": {"along a": 14.6, "along b": 24.3, "along c": 11.5, "mean": 15.3}, "mean_speed_1e5_m_s": 5.83, "ballistic_conductance_1e15_S_m2": {"(001)": 0.595, "(100)": 0.502, "(010)": 0.364, "(110)": 0.499, "(101)": 0.537, "(011)": 0.585, "(111)": 0.533}}, "PBEsol": {"rho_lambda_1e-16_ohm_m2": {"along a": 13.6, "along b": 24.8, "along c": 11.7, "mean": 15.1}, "mean_speed_1e5_m_s": 5.44, "ballistic_conductance_1e15_S_m2": {"(001)": 0.59, "(100)": 0.526, "(010)": 0.363, "(110)": 0.521, "(101)": 0.55, "(011)": 0.581, "(111)": 0.546}}, "LAK": {"rho_lambda_1e-16_ohm_m2": {"along a": 14.9, "along b": 24.1, "along c": 11.5, "mean": 15.4}, "mean_speed_1e5_m_s": 5.91, "ballistic_conductance_1e15_S_m2": {"(001)": 0.594, "(100)": 0.494, "(010)": 0.364, "(110)": 0.491, "(101)": 0.533, "(011)": 0.585, "(111)": 0.529}}, "HSE06": {"rho_lambda_1e-16_ohm_m2": {"along a": 14.9, "along b": 21.7, "along c": 12.0, "mean": 15.3}, "mean_speed_1e5_m_s": 7.05, "ballistic_conductance_1e15_S_m2": {"(001)": 0.577, "(100)": 0.496, "(010)": 0.391, "(110)": 0.495, "(101)": 0.524, "(011)": 0.571, "(111)": 0.521}}, "r²SCAN with spin–orbit coupling": {"rho_lambda_1e-16_ohm_m2": {"along a": 14.6, "along b": 24.7, "along c": 11.7, "mean": 15.4}, "mean_speed_1e5_m_s": 5.78, "ballistic_conductance_1e15_S_m2": {"(001)": 0.587, "(100)": 0.5, "(010)": 0.359, "(110)": 0.497, "(101)": 0.533, "(011)": 0.578, "(111)": 0.529}}}, "at_0_K": {"Hall_coefficient_1e-10_m3_C": {"r²SCAN": {"equal_mean_free_paths": {"field along a": 3.16, "field along b": -0.327, "field along c": 2.42, "mean": 1.75}, "equal_relaxation_times": {"field along a": 2.92, "field along b": 0.143, "field along c": 3.27, "mean": 2.11}}}, "largest_change_of_a_component_with_finer_meshes_and_sheets_in_r²SCAN": {"equal_mean_free_paths": {"1e-10_m3_C": 0.013, "percent_of_the_largest_component": 0.4}, "equal_relaxation_times": {"1e-10_m3_C": 0.007, "percent_of_the_largest_component": 0.2}}}, "copper_calculated_likewise": {"Hall_coefficient_at_295_K_1e-10_m3_C": {"with_the_phonons'_scattering": {"r²SCAN": -0.399, "PBEsol": -0.389, "RPBE": -0.477}, "equal_mean_free_paths": {"r²SCAN": -0.357, "PBEsol": -0.358, "LAK": -0.35, "HSE06": -0.375}, "equal_relaxation_times": {"r²SCAN": -0.452, "PBEsol": -0.453, "LAK": -0.444, "HSE06": -0.472}}, "transverse_magnetoresistance_at_100_T_nm_percent": {"r²SCAN": 0.027, "PBEsol": 0.027, "LAK": 0.027, "HSE06": 0.028}}, "structure_in_r²SCAN": {"conventional_cell": {"lengths_A": [4.2294, 16.6251, 4.0964], "angles_deg": [90.0, 90.0, 90.0]}, "primitive_vectors_A": [[2.1147, -8.3126, 0.0], [2.1147, 8.3126, 0.0], [0.0, 0.0, 4.0964]], "fractional_sites": [["La", 0.8922, 0.1078, 0.25], ["La", 0.1078, 0.8922, 0.75], ["Ni", 0.6823, 0.3177, 0.25], ["Ni", 0.3177, 0.6823, 0.75], ["Si", 0.541, 0.459, 0.25], ["Si", 0.459, 0.541, 0.75], ["Si", 0.25, 0.75, 0.25], ["Si", 0.75, 0.25, 0.75]]}, "notes_on_the_results": {"doubts": ["In HSE06 the program warned of a possible lower state, with a gap or unpaired spins, though true metals can get that warning too. None was searched for.", "In r²SCAN its ρλ differs 2.1-fold between directions, so a polycrystal's Hall coefficient can lie far from this mean."]}, "run_times": ["r²SCAN relaxation of the crystal, with a search for lower electronic states, in our DFT code (8 atoms): 587 s on 32 vCPUs (AMD EPYC).", "r²SCAN Fermi sheets at 295 K, with their orbits in a magnetic field, in our DFT code (8 atoms): 560 s on 16 vCPUs (Intel Xeon).", "r²SCAN Fermi sheets at 0 K, with their orbits in a magnetic field, in our DFT code, 2 runs (8 atoms): 75 to 159 s each on 16 vCPUs (AMD EPYC 9755, Intel Xeon).", "PBEsol Fermi sheets at 295 K, with their orbits in a magnetic field, in our DFT code (8 atoms): 124 s on 16 vCPUs (AMD EPYC).", "LAK Fermi sheets at 295 K, with their orbits in a magnetic field, in our DFT code (8 atoms): 235 s on 16 vCPUs (Intel Xeon).", "HSE06 Fermi sheets at 295 K, with their orbits in a magnetic field, in our DFT code (8 atoms): 261 s on 16 vCPUs (AMD EPYC).", "r²SCAN with spin–orbit coupling Fermi sheets at 295 K, with their orbits in a magnetic field, in our DFT code, in which at least one calculation stopped for want of memory: 188 s on 16 vCPUs (AMD EPYC).", "r²SCAN with spin–orbit coupling Fermi sheets at 295 K, with their orbits in a magnetic field, in our DFT code (8 atoms): 219 s on 16 vCPUs (Intel Xeon).", "r²SCAN with spin–orbit coupling Fermi sheets at 295 K, for the sum over their triangles, in our DFT code, 2 runs (8 atoms): 447 to 877 s each on 16 vCPUs (Intel Xeon)."]}